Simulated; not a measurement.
{"formula": "CsYI4", "space_group": "C2/c", "property": "effective masses", "method": {"name": "r²SCAN+rVV10 without spin–orbit coupling or phonons, as the bare bands' conductivity masses, averaged over each edge's carriers at 300 K", "program": "The DFT code and BoltzTraP2 26.3.1", "known_error": "In our tests against HSE06 with spin–orbit coupling, r²SCAN's mean masses were 8% off for the electrons of 12 semiconductors and 13% off for the holes of nine, which were mostly too light."}, "notes": ["A carrier's mass is the harmonic mean over directions.", "The distance to the next band is the least at one k-point, among the states within 0.1 eV of the edge.", "Spin–orbit coupling on its heavy atoms can change the masses markedly.", "Coordinates of k are in the reciprocal axes of the conventional cell.", "The remaining notes are on the crystal's structure and ground state.", "The gap of a halide in r²SCAN+rVV10 is typically 25 to 35% too narrow, by our tests.", "With spin–orbit coupling a gap in r²SCAN+rVV10 is usually too narrow, so it needn't be nearer the real one than the gap without."], "caution": "The crystal's structure or ground state is in some doubt; see the notes after the results.", "values": {"electron_mass_mₑ": 2.2, "electron_masses_by_direction_mₑ": {"at 7° from c": 1.1, "along b": 3.8, "at 7° from the normal to the bc plane": 5.3}, "electron_density_of_states_mass_mₑ": 3.8, "effective_density_of_conduction_states_at_300_K_per_cm3": 1.9e+20, "conduction_bottom_at": "near k = (0.8, 0, −0.55)", "distance_to_the_next_conduction_band_eV": 0.0, "hole_mass_mₑ": 2.1, "hole_masses_by_direction_mₑ": {"along b": 1.5, "at 15° from the normal to the ab plane": 1.6, "at 15° from a": 9.7}, "hole_density_of_states_mass_mₑ": 3.6, "effective_density_of_valence_states_at_300_K_per_cm3": 1.7e+20, "valence_top_at": "Γ", "distance_to_the_next_valence_band_eV": 0.0}, "structure": {"cell": {"a": 11.847, "b": 16.198, "c": 7.7, "beta": 112.11}, "sites": [["Cs", "4e", 0, 0.2154, 0.25], ["Y", "4e", 0, 0.5724, 0.25], ["I", "8f", 0.1524, 0.4333, 0.1719], ["I", "8f", 0.1745, 0.3037, 0.7221]], "relaxed_in": "r²SCAN+rVV10", "starting_structure": "a calculated one from the Alexandria database"}, "ground_state": {"method": "r²SCAN+rVV10", "program": "dft", "energy_above_hull_meV_per_atom": 70, "magnetic_order": "none"}, "notes_on_the_results": {"notes": ["The remaining notes are on the crystal's structure and ground state.", "The crystal's relaxation moved far from the starting structure."]}, "run_times": {"this_property": ["r²SCAN+rVV10 single point with band energies, 6 runs (12 atoms, 18 k-points): from 10 s (bands at 32 k-points) to 36 s (bands at 320 k-points) on 16 vCPUs (AMD EPYC), summing to 2.1 min.", "r²SCAN+rVV10 single point with band energies (12 atoms, 18 k-points, bands at 2 k-points): 23 s on 4 vCPUs (Intel Xeon).", "BoltzTraP2, band interpolation and Boltzmann transport (12 atoms, 10 bands, 499 irreducible k-points): 16 s on 4 vCPUs (AMD EPYC).", "Together these used 37 vCPU-minutes."]}}